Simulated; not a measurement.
{"formula": "La3Mg9Ag2", "space_group": "Immm", "property": "orbital make-up of the electronic states", "method": {"name": "r²SCAN, with Löwdin's projections of the states", "program": "our DFT code", "known_error": "In our tests on 61 crystals, our DFT code and VASP agreed within 0.05 eV on a centre and 1 point on a share nine times in ten, but another choice of orbitals often changes a share by 10 to 60% of itself, and typically moves a centre by 0.1 eV, or by 0.3 for an early metal's d and 0.7 for a metal's p."}, "notes": ["Our DFT code projects the states on free atoms' orbitals, made orthogonal by Löwdin's method, and our own script averages over energy, so counts and shares are approximate.", "A shell's centre is the mean energy of the middle 80% of its filled states, over all its element's atoms, and its marks are the means around their 10% and 90% points. Its count includes its share of the bonds, so a formally empty shell has one too.", "Energies are from the Fermi level, and states are counted down to −12 eV, or −17 for La 5d. A shell may have gaps between its marks, so its centre is a mean and needn't be a level. Weight in a distant band can pull a mark far out, and the centre too.", "Densities of states are of both spins, and are converged to about 5%, except beside narrow peaks and in dips. Those at the Fermi level are averaged over about 0.1 eV, so beside a steep edge they take in its tail.", "The d shell of La is wide enough to take in part of the neighbours' states, so its weight in the filled states and at the Fermi level can be too high.", "The f shell of La is empty in the free atom, so its count is mixed in from other states, and its weight in the filled states and at the Fermi level depends much on the projection."], "caution": "Some of these results are doubtful; see the notes after them.", "values": {"filled_shells": {"La 5d": {"electrons_per_atom": 2.9, "centre_eV": -1.29, "lower_mark_eV": -3.6, "upper_mark_eV": -0.2}, "La 4f": {"electrons_per_atom": 0.1, "centre_eV": -0.82, "lower_mark_eV": -3.0, "upper_mark_eV": -0.1}, "Ag 4d": {"electrons_per_atom": 9.8, "centre_eV": -5.17, "lower_mark_eV": -5.3, "upper_mark_eV": -4.8}}, "states_at_the_fermi_level_per_eV_per_atom": 0.75, "mean_states_per_eV_per_atom_in_ranges_from_the_fermi_level": {"−1.5 to 0 eV": 0.58, "−0.3 to 0 eV": 0.68, "0 to 0.3 eV": 0.75, "0 to 1.5 eV": 0.65}, "shares_at_the_fermi_level_percent": {"La 5d": 49, "La 4f": 4, "Ag 4d": 1, "the rest": 47}, "states_at_the_fermi_level_per_eV_per_atom_of_its_element": {"La 5d": 1.71, "La 4f": 0.13, "Ag 4d": 0.047}}, "structure": {"cell": {"a": 5.036, "b": 11.406, "c": 12.488}, "sites": [["La", "2a", 0, 0, 0], ["La", "4i", 0, 0, 0.2877], ["Mg", "2d", 0.5, 0, 0.5], ["Mg", "8l", 0, 0.2788, 0.1311], ["Mg", "8l", 0, 0.3618, 0.3651], ["Ag", "4h", 0, 0.1627, 0.5]], "relaxed_in": "r²SCAN", "starting_structure": "a calculated one from the Alexandria database"}, "ground_state": {"method": "r²SCAN", "program": "our DFT code", "energy_above_hull_meV_per_atom": 89, "magnetic_order": "none"}, "notes_on_the_results": {"notes": ["Within 1.5 eV of the Fermi level the density of states, per eV and atom and averaged over about 0.1 eV, is highest (0.98) at the upper end of that range. Within 1.5 eV of the Fermi level it is lowest (0.34) at −1.40 eV.", "The rest of the states lies in shells that aren't named, such as most elements' outer s, or in no orbital, as between the atoms. At the Fermi level it is so large that the named shells are a poor description. Most metals' empty p shells aren't projected on, so their neighbours' counts and shares take in part of that weight."]}, "run_times": {"this_property": ["Our DFT code, r²SCAN single point with density of states (14 atoms, 8×8×8 k-mesh, 14×14×14 k-mesh for the density of states): 56 s on 16 vCPUs (AMD EPYC)."]}}